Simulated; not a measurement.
{"formula": "RbLiZnH4", "space_group": "P2_1/m", "property": "orbital make-up of the electronic states", "method": {"name": "r²SCAN, with Löwdin's projections of the states", "program": "our DFT code", "known_error": "In our tests on 61 crystals, our DFT code and VASP agreed within 0.05 eV on a centre and 1 point on a share nine times in ten, but another choice of orbitals often changes a share by 10 to 60% of itself, and typically moves a centre by 0.1 eV, or by 0.3 for an early metal's d and 0.7 for a metal's p."}, "notes": ["Our DFT code projects the states on free atoms' orbitals, made orthogonal by Löwdin's method, and our own script averages over energy, so counts and shares are approximate.", "A shell's centre is the mean energy of the middle 80% of its filled states, over all its element's atoms, and its marks are the means around their 10% and 90% points. Its count includes its share of the bonds, so a formally empty shell has one too.", "In our tests against measurement (in arXiv:1505.05245 and arXiv:2007.11150), r²SCAN put the d states of Zn and Cd 1.6 to 3.2 eV too high.", "Energies are from the valence-band top, and states are counted down to −12 eV, or −17 for Rb 4p and Zn 3d. A shell may have gaps between its marks, so its centre is a mean and needn't be a level. Weight in a distant band can pull a mark far out, and the centre too.", "The shares of the highest filled and the lowest empty state are means over any states that are degenerate with them. Those within 0.3 eV can differ, since a flatter band nearby can outweigh that state.", "These states are calculated without spin–orbit coupling, which would split Rb 4p.", "The remaining notes are on the crystal's structure and ground state.", "The gap in r²SCAN is typically 20 to 30% too narrow, by our tests."], "caution": "Some of these results are doubtful; see the notes after them.", "values": {"filled_shells": {"Rb 4p": {"electrons_per_atom": 6.0, "centre_eV": -10.02, "lower_mark_eV": -10.2, "upper_mark_eV": -9.9}, "Zn 3d": {"electrons_per_atom": 10.0, "centre_eV": -5.15, "lower_mark_eV": -5.4, "upper_mark_eV": -4.3}, "H 1s": {"electrons_per_atom": 1.6, "centre_eV": -1.66, "lower_mark_eV": -5.1, "upper_mark_eV": -0.2}}, "shares_within_0.3_eV_of_the_valence_band_top_percent": {"H 1s": 85, "Zn 3d": 7, "the rest": 7}, "shares_within_0.3_eV_of_the_conduction_band_bottom_percent": {"H 1s": 5, "the rest": 94}, "shares_of_the_highest_filled_state_percent": {"H 1s": 87, "Zn 3d": 7, "the rest": 6}, "shares_of_the_lowest_empty_state_percent": {"H 1s": 4, "the rest": 95}}, "structure": {"cell": {"a": 4.838, "b": 5.635, "c": 7.549, "beta": 105.06}, "sites": [["Rb", "2e", 0.2327, 0.25, 0.1339], ["Li", "2e", 0.8488, 0.25, 0.5022], ["Zn", "2e", 0.371, 0.25, 0.6974], ["H", "2e", 0.4779, 0.25, 0.5128], ["H", "2e", 0.6208, 0.25, 0.8866], ["H", "4f", 0.1524, 0.0186, 0.6849]], "relaxed_in": "r²SCAN", "starting_structure": "a calculated one from the Alexandria database"}, "ground_state": {"method": "r²SCAN", "program": "our DFT code", "energy_above_hull_meV_per_atom": 17, "magnetic_order": "none"}, "notes_on_the_results": {"notes": ["The highest energy at which Rb 4p holds most of the states is −9.83 eV, and the next band begins 4.25 eV above that.", "The rest of the states lies in shells that aren't named, such as most elements' outer s, or in no orbital, as between the atoms. At the conduction-band bottom it is so large that the named shells are a poor description. Most metals' empty p shells aren't projected on, so their neighbours' counts and shares take in part of that weight."]}, "run_times": {"this_property": ["Our DFT code, r²SCAN single point with density of states (14 atoms, 120 k-points, 960-point k-mesh for the density of states): 18 s on 16 vCPUs (Intel Xeon)."]}}